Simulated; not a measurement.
{"fragment": "CH2CNHCH2", "formula": "C3H5N", "face": "Rh(111)", "about": "Part of a network of reactions for the thermal atomic layer deposition of Rh on itself. The slab was cut from the crystal at rev-vdW-DF2's lattice (a = 3.811 Å), and is 6.6 Å thick, with its lowest 50% of atoms held. In rev-vdW-DF2's tests of this slab with Cl, CO and an adatom, a finer k-mesh than the energies' moved an energy of adsorption by up to 0.01 eV (0.6%), a wider cell (where the site was the same) by 0.04 eV (2.1%), and more held layers by 0.06 eV (3.0%), where the percentages are of those energies' mean size. The clean slab has no moment in rev-vdW-DF2, but r²SCAN+rVV10 has a magnetic state that is 3 meV an atom lower, which isn't used.", "method": "Plane-wave PAW DFT. rev-vdW-DF2 made the structures and vibrations, from starts that learned potentials proposed, and r²SCAN+rVV10, optB88-vdW and RPBE are single points on those structures. optB88-vdW is close kin to rev-vdW-DF2, so their agreement shows little, and RPBE has no dispersion, so it binds large fragments too weakly. A star marks what is adsorbed. Each fragment is alone in its cell on a clean face, where a film that grows is crowded and rough. Energies are electronic, with no zero-point energy unless they say so. The slab is Rh64, with its lowest 32 atoms held, in a cell of 1.01 nm² by 22.5 Å, with a dipole correction. Its k-mesh is 2×2 shifted for structures and 3×3 shifted for energies, which are extrapolated from a Gaussian smearing of 0.2 eV. Each energy had a search for lower electronic states. rev-vdW-DF2's also tested for a magnet, and the other methods have spin only where it found one. Free molecules and solids were relaxed in rev-vdW-DF2 too, in cells and meshes of their own, and each method has one cutoff for them and the slab. Atoms count as bonded within 1.22 times the sum of their covalent radii plus 0.1 Å, and hollows of different stacking aren't told apart. Wavenumbers are with the slab held still, so by the reduced mass the stretch of a bond to one of its atoms is too low, by up to about half where that atom is much the lighter.", "search": "The learned potential PET-MAD relaxed 112 starts, which were made by docking it at random sites. It then tried 64 changes to the lowest. Another learned potential relaxed 144 more starts. DFT relaxed 5 of the proposed structures. Its state came from none of those searches' starts, but from a second search or a saddle's descent.", "known_errors": ["Against 9 binding energies of H, O and small molecules on Ru, Rh and Ir, derived from measurements, the mean absolute error was 0.33 eV (29% of the mean size) in rev-vdW-DF2, 0.49 (43%) in r²SCAN+rVV10, 0.33 (29%) in optB88-vdW and 0.29 (25%) in RPBE. In rev-vdW-DF2, all of them were too strong. RPBE's error is mostly that of NH₃ and two alkanes, which it binds too weakly or not at all. In rev-vdW-DF2, 7 differences between them of over 0.2 eV (0.61 on average) were 25% off, and 100% had the right sign. So rev-vdW-DF2 missed our pass mark (0.2 eV and 25%, with differences under 50% off and 85% right in sign). Trends between faces are barely tested. No measured case had a halogen, a precursor or a large ligand, or was on Mo or a compound.", "A random 75 early fragments were searched again, about three times as hard and from another seed. In rev-vdW-DF2 that found a state over 0.1 eV lower (3% of a mean formation energy) in 6 of them, by at most 0.8 eV. The larger ones among them had had about 50 to 65 starts on PET-MAD, where later ones have 112."], "first_starts_that_became_something_else_on_PET-MAD": {"cyclo[C(CH2)CH2NH]*": 1}, "formation_energy_eV": {"reaction": "3 CH4(g) + NH3(g) → CH2CNHCH2* + 5 H2(g)", "rev-vdW-DF2": 2.48, "r²SCAN+rVV10": 2.67, "optB88-vdW": 2.55, "RPBE": 4.22, "range": "1.74 eV, 58% of their mean size (0.19 eV without RPBE)", "signs": "agree"}, "in_rev-vdW-DF2": {"bonded": "C to 1 Rh (×2); C to 3 Rh; N to 1 Rh", "bonds_to_the_slab_Å": {"C1–Rh(s)": [2.15], "C4–Rh(s)": [1.99, 2.34, 2.47], "N5–Rh(s)": [2.13], "C7–Rh(s)": [2.08]}, "own_bonds_Å": {"C1–H2": 1.1, "C1–H3": 1.09, "C1–C4": 1.43, "C4–N5": 1.42, "N5–H6": 1.03, "N5–C7": 1.47, "C7–H8": 1.1, "C7–H9": 1.1}, "bader_charge_e": -0.23, "bader_charges_e": {"C1": -0.1, "H2": 0.03, "H3": 0.06, "C4": 0.15, "N5": -1.01, "H6": 0.38, "C7": 0.18, "H8": 0.03, "H9": 0.04}, "work_function_eV": {"clean": 5.43, "with_it": 4.47}, "d_band_centre_of_the_bonded_atoms_when_clean_eV": -1.77, "largest_move_of_a_slab_atom_Å": 0.13, "wavenumbers_cm-1": "124 171 194 296 344 406 475 521 535 647 654 781 873 879 970 1038 1102 1175 1217 1361 1403 1410 2940 2960 3022 3054 3298", "poses_and_their_eV_above_it_on_the_structures_mesh": [["C to 1 Rh (×2); C to 3 Rh; N to 1 Rh", 0.0], ["C to 1 Rh (×2); C to 3 Rh; N to 1 Rh", 0.07], ["C to 1 Rh (×2); C to 2 Rh; N to 1 Rh", 0.31]], "structure_Å": "C1 0.00 0.00 2.20; H2 -0.65 -0.55 2.89; H3 0.08 1.07 2.42; C4 1.14 -0.67 1.65; N5 1.41 -2.01 2.03; H6 0.80 -2.40 2.76; C7 2.82 -2.43 2.07; H8 2.87 -3.42 2.54; H9 3.43 -1.68 2.60; Rh(s) -0.54 -0.11 0.12; Rh(s) 2.21 -0.06 0.08; Rh(s) 0.83 -2.51 0.04; Rh(s) 3.53 -2.48 0.12"}, "run_times": ["a search for a fragment's poses with the learned potential PET-MAD (73 atoms): 459 s on 16 vCPUs (AMD EPYC).", "relaxations with a learned potential, and not DFT (73 atoms): 17 s on one shared H100.", "rev-vdW-DF2 relaxation of a slab, 6 runs (64 to 73 atoms): 27 to 276 s each on 16 vCPUs (AMD EPYC, Intel Xeon).", "rev-vdW-DF2 single point on a slab, with a search for lower electronic states, 3 runs (64 to 73 atoms): 21 to 391 s each on 16 vCPUs (AMD EPYC, Intel Xeon).", "r²SCAN+rVV10 single point on a slab, with a search for lower electronic states, 2 runs (64 to 73 atoms): 103 to 129 s each on 16 vCPUs (AMD EPYC).", "optB88-vdW single point on a slab, with a search for lower electronic states, 2 runs (64 to 73 atoms): 43 to 118 s each on 16 vCPUs (AMD EPYC, Intel Xeon).", "RPBE single point on a slab, with a search for lower electronic states, 2 runs (64 to 73 atoms): 26 to 102 s each on 16 vCPUs (AMD EPYC, Intel Xeon).", "rev-vdW-DF2 force constants of an adsorbate by finite differences in the DFT code, 2 runs (73 atoms): 398 to 561 s each on 16 vCPUs (AMD EPYC, Intel Xeon)."]}